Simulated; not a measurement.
{"formula": "V2CoNi6", "space_group": "Fmmm", "property": "orbital make-up of the electronic states", "method": {"name": "r²SCAN, with Löwdin's projections of the states", "program": "our DFT code", "known_error": "In our tests on 61 crystals, our DFT code and VASP agreed within 0.05 eV on a centre and 1 point on a share nine times in ten, but another choice of orbitals often changes a share by 10 to 60% of itself, and typically moves a centre by 0.1 eV, or by 0.3 for an early metal's d and 0.7 for a metal's p."}, "notes": ["Our DFT code projects the states on free atoms' orbitals, made orthogonal by Löwdin's method, and our own script averages over energy, so counts and shares are approximate.", "A shell's centre is the mean energy of the middle 80% of its filled states, over all its element's atoms, and its marks are the means around their 10% and 90% points. Its count includes its share of the bonds, so a formally empty shell has one too.", "Energies are from the Fermi level, and states are counted down to −12 eV, or −17 for V 3d. A shell may have gaps between its marks, so its centre is a mean and needn't be a level. Weight in a distant band can pull a mark far out, and the centre too.", "Densities of states are of both spins, and are converged to about 5%, except beside narrow peaks and in dips. Those at the Fermi level are averaged over about 0.1 eV, so beside a steep edge they take in its tail.", "The rest of the states lies in shells that aren't named, such as most elements' outer s, or in no orbital, as between the atoms. Most metals' empty p shells aren't projected on, so their neighbours' counts and shares take in part of that weight.", "The remaining notes are on the crystal's structure and ground state.", "r²SCAN puts the magnetic metals Cr, Fe and Co too low in energy beside many of their compounds, so one that has been made can seem unstable, most of all where that element is among its competing phases.", "r²SCAN can give a metal moments that are too large, or that the real one lacks, and can choose the wrong order."], "values": {"filled_shells": {"V 3d": {"electrons_per_atom": 3.9, "centre_eV": -2.66, "lower_mark_eV": -4.7, "upper_mark_eV": -0.5}, "Co 3d": {"electrons_per_atom": 7.8, "centre_eV": -2.67, "lower_mark_eV": -4.5, "upper_mark_eV": -0.8}, "Ni 3d": {"electrons_per_atom": 8.8, "centre_eV": -2.24, "lower_mark_eV": -4.1, "upper_mark_eV": -0.8}}, "states_at_the_fermi_level_per_eV_per_atom": 0.75, "mean_states_per_eV_per_atom_in_ranges_from_the_fermi_level": {"−1.5 to 0 eV": 1.51, "−0.3 to 0 eV": 0.83, "0 to 0.3 eV": 1.03, "0 to 1.5 eV": 1.07}, "shares_at_the_fermi_level_percent": {"Ni 3d": 54, "V 3d": 27, "Co 3d": 11, "the rest": 9}, "states_at_the_fermi_level_per_eV_per_atom_of_its_element": {"V 3d": 0.9, "Co 3d": 0.74, "Ni 3d": 0.6}}, "structure": {"cell": {"a": 3.527, "b": 10.446, "c": 10.692}, "sites": [["V", "8i", 0, 0, 0.3439], ["Co", "4a", 0, 0, 0], ["Ni", "8h", 0, 0.3308, 0], ["Ni", "16m", 0, 0.1644, 0.1686]], "relaxed_in": "r²SCAN", "starting_structure": "a calculated one from the Alexandria database"}, "ground_state": {"method": "r²SCAN", "program": "our DFT code", "energy_above_hull_meV_per_atom": 104, "magnetic_order": "antiferromagnetic"}, "notes_on_the_results": {"notes": ["Within 1.5 eV of the Fermi level the density of states, per eV and atom and averaged over about 0.1 eV, is highest (2.15) at −1.05 eV. Within 1.5 eV of the Fermi level it is lowest (0.74) at −0.05 eV."]}, "run_times": {"this_property": ["Our DFT code, r²SCAN single point with density of states (18 atoms, 484 k-points, 2,800-point k-mesh for the density of states, spin-polarised): 4.8 min on 16 vCPUs (AMD EPYC)."]}}